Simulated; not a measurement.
{"formula": "Co6ZnGa5", "space_group": "Cmmm", "property": "magnetic moments under pressure", "method": {"name": "r²SCAN, from cells of slightly less and more volume with the shape and atoms relaxed, at 0 K", "program": "dft", "known_error": "In our tests of r²SCAN on three strongly magnetic metals, the net moment's fall with pressure was within 12% of the measured one in two of them, but three times too small in YFe₂, and in 29 crystals whose d ln m/d ln V was 1 or more, another meta-GGA found no magnetic order in half, and typically differed by a factor of two in the rest."}, "notes": ["The remaining notes are on the crystal's structure and ground state.", "r²SCAN puts the magnetic metals Cr, Fe and Co too low in energy beside many of their compounds, so one that has been made can seem unstable, most of all where that element is among its competing phases.", "r²SCAN can give a metal moments that are too large, or that the real one lacks, and can choose the wrong order."], "values": {"log_moment_slope_with_log_volume": 4.1, "hydrostatic_bulk_modulus_GPa": 164}, "structure": {"cell": {"a": 3.984, "b": 11.957, "c": 5.876}, "sites": [["Co", "4k", 0, 0, 0.2551], ["Co", "8n", 0, 0.3317, 0.2506], ["Zn", "2b", 0.5, 0, 0], ["Ga", "2c", 0.5, 0, 0.5], ["Ga", "4i", 0, 0.1636, 0], ["Ga", "4j", 0, 0.1669, 0.5]], "relaxed_in": "r²SCAN", "starting_structure": "a calculated one from the Alexandria database"}, "ground_state": {"method": "r²SCAN", "program": "dft", "energy_above_hull_meV_per_atom": 4, "magnetic_order": "antiferromagnetic"}, "notes_on_the_results": {"notes": ["With 2% less and more volume (steps of 0.02 in ln V), and the shape and atoms relaxed, in the same magnetic order, the pressure changes by +3.47 and −3.11 GPa, which is a bulk modulus of 164 GPa. Each 1% of volume changes a by 0.29%, b by 0.29% and c by 0.43%.", "The integral of the spin density's size, which is 0.47 μB per atom, changes by −8.19% when squeezed and by +8.20% when stretched, so d ln m/d ln V is 4.10."]}, "run_times": {"this_property": ["r²SCAN relaxation in a fixed cell, 6 runs (24 atoms, 324 k-points, spin-polarised): from 89 s (2 steps) to 2.7 min (3 steps) on 16 vCPUs (Intel Xeon), summing to 12 min."]}}